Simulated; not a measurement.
{"material": "ZnO with Na on 4.17% of the cation sites and Al on 4.17% of the cation sites, stress-free", "series": ["ZnO with 2 Na on cation sites and 2 X on cation sites, in a cell of 48 formula units, stress-free: the element X changes", "ZnO with n Na on cation sites and n Al on cation sites, in a cell of 48 formula units, stress-free: the number n changes"], "method": "Plane-wave PAW DFT in our DFT code, with static nuclei, in a neutral periodic cell of 48 formula units, Zn44Na2Al2O48. Structures were searched with the learned potential PET-MAD, which also proposed the steps, and relaxed on r²SCAN+rVV10's forces at the k-point (¼, ¼, ¼). Values in r²SCAN, PBEsol and LDA are each relaxed again in that functional, on its own lattice, and HSE06's are single points on the r²SCAN+rVV10 structures. Energies, gaps and charges are taken on four k-points that include Γ, after a search for lower electronic states, which also tries spin in the main method, and in the others if the gap is narrow. A gap is between the last filled and the first empty level there, a defect's included. The smooth cutoff is centred at 570 eV, or 510 eV in HSE06. The cell's size and c/a are free, and it keeps its hexagonal or cubic shape. The cations are in one fixed quasi-random arrangement. Coordinations are Hoppe's effective ones, with their weighted bond lengths. The layered structure is the wurtzite's own cell, relaxed with each column's mean buckling held at zero, so it needn't be a minimum. Rock salt and zinc blende have a quasi-random arrangement of their own. Two cells' levels are lined up by the mean electrostatic potential at their O atoms. There is no vibrational, surface or interface energy.", "known_errors": ["The checks against measurements give mean differences, for r²SCAN+rVV10 unless another method is named. Our marks were set beforehand. A value's is in brackets, and changes between compositions or stresses have to be within 50% of their size, with 80% going the right way.", "The lattice constant a, against AlScN and GaScN films: 0.8% off on 13 values (mark 1%); the changes are 31% off; 9 of 9 go the right way. This met our marks.", "The ratio c/a, against AlScN, AlBN, GaScN and ZnMgO films: 0.9% off on 20 values (mark 1.5%); the changes are 33% off; 12 of 12 go the right way. This met our marks.", "The HSE06 gap, against AlScN, AlBN, AlYN and ZnMgO films: 12% off on 13 values (mark 10%); the changes are 39% off; 7 of 8 go the right way. This missed our marks.", "The dopant's share past which rock salt is lower than wurtzite, against where it first appears in films: 33% off on 4 values (mark 25%). This missed our marks. It's 49% against 35 to 40% in AlScN, 37% against 58% in ZnMgO, and 19% against 30% in AlCrN.", "Other dopants weren't checked, nor the effects of vacancies or strain.", "VASP's r²SCAN+rVV10 differs by 1% on 7 energies (of 339 meV per formula unit on average).", "In undoped crystals, on 33 energies (of 350 meV per formula unit on average), the differences from the RPA are 3% for r²SCAN+rVV10, 5% for r²SCAN, 9% for PBEsol, 6% for LDA and 4% for HSE06.", "A doped cell's stress-free phases are searched twice, the second time harder. So a lower form may remain.", "Another quasi-random arrangement of the dopants changed 36 energies between phases by 5% on average, and 27 meV per formula unit at most."], "energy_over_the_wurtzite_phase_meV_per_formula_unit": {"layered hexagonal (held flat)": {"r²SCAN+rVV10": 95.5, "r²SCAN": 107.3, "PBEsol": 108.1, "LDA": 107.4, "HSE06": 120.4, "methods_agree_on_the_sign": "yes"}, "rock salt": {"r²SCAN+rVV10": 121.0, "r²SCAN": 174.1, "PBEsol": 186.1, "LDA": 173.5, "HSE06": 230.1, "methods_agree_on_the_sign": "yes"}, "zinc blende": {"r²SCAN+rVV10": 27.2, "r²SCAN": 27.7, "PBEsol": 23.3, "LDA": 23.1, "HSE06": 32.9, "methods_agree_on_the_sign": "yes"}}, "lowest_of_these": {"r²SCAN+rVV10": "wurtzite", "r²SCAN": "wurtzite", "PBEsol": "wurtzite", "LDA": "wurtzite", "HSE06": "wurtzite"}, "changes": {"from": "ZnO, stress-free", "the layered hexagonal (held flat) phase's energy over the wurtzite phase's, in meV per formula unit": {"r²SCAN+rVV10": -12.1, "r²SCAN": -11.5, "PBEsol": -13.6, "LDA": -17.0, "HSE06": -10.8, "methods_agree_on_the_sign": "yes"}, "the rock salt phase's energy over the wurtzite phase's, in meV per formula unit": {"r²SCAN+rVV10": -30.7, "r²SCAN": -31.8, "PBEsol": -38.1, "LDA": -43.2, "HSE06": -33.3, "methods_agree_on_the_sign": "yes"}, "the zinc blende phase's energy over the wurtzite phase's, in meV per formula unit": {"r²SCAN+rVV10": 9.8, "r²SCAN": 9.7, "PBEsol": 9.3, "LDA": 9.9, "HSE06": 10.0, "methods_agree_on_the_sign": "yes"}, "the wurtzite phase's gap, in eV": {"r²SCAN+rVV10": 0.05, "r²SCAN": 0.05, "PBEsol": 0.06, "LDA": 0.06, "HSE06": 0.02, "methods_agree_on_the_sign": "too close to tell"}, "the wurtzite phase's last filled and first empty levels, in eV": {"HSE06": [0.04, 0.06]}}, "phases": {"wurtzite": {"search": "PET-MAD relaxed 51 starts, of which 51 kept this phase, and r²SCAN+rVV10 refined 2.", "r²SCAN+rVV10": {"a_A": 3.229, "c_A": 5.198, "c_over_a": 1.61, "mean_u": 0.3802, "least_and_most_buckling_of_a_column_A": [0.48, 0.73], "volume_per_cation_site_A3": 23.47, "by_element": {"Zn": {"coordination": 4.0, "bond_A": 1.966, "bader_charge_e": 1.29}, "Na": {"coordination": 4.0, "bond_A": 2.185, "bader_charge_e": 0.85}, "Al": {"coordination": 4.0, "bond_A": 1.787, "bader_charge_e": 2.56}, "O": {"coordination": 3.9, "bond_A": 1.957, "bader_charge_e": -1.32}}}, "r²SCAN": {"a_A": 3.239, "c_A": 5.214}, "PBEsol": {"a_A": 3.234, "c_A": 5.216}, "LDA": {"a_A": 3.192, "c_A": 5.154}, "gap_eV": {"r²SCAN+rVV10": 1.26, "r²SCAN": 1.31, "PBEsol": 0.78, "LDA": 0.87, "HSE06": 2.59}}, "layered hexagonal (held flat)": {"r²SCAN+rVV10": {"a_A": 3.418, "c_A": 4.423, "c_over_a": 1.294, "mean_u": 0.5, "least_and_most_buckling_of_a_column_A": [0.0, 0.0], "volume_per_cation_site_A3": 22.37, "by_element": {"Zn": {"coordination": 4.4, "bond_A": 2.023, "bader_charge_e": 1.31}, "Na": {"coordination": 4.8, "bond_A": 2.2, "bader_charge_e": 0.85}, "Al": {"coordination": 4.8, "bond_A": 1.871, "bader_charge_e": 2.58}, "O": {"coordination": 4.4, "bond_A": 2.017, "bader_charge_e": -1.34}}}, "r²SCAN": {"a_A": 3.425, "c_A": 4.447}, "PBEsol": {"a_A": 3.418, "c_A": 4.462}, "LDA": {"a_A": 3.378, "c_A": 4.399}, "gap_eV": {"r²SCAN+rVV10": 1.4, "r²SCAN": 1.44, "PBEsol": 0.91, "LDA": 1.03, "HSE06": 2.67}, "last_filled_and_first_empty_levels'_shifts_from_the_wurtzite_phase_eV": {"HSE06": [-0.03, 0.05]}}, "rock salt": {"search": "PET-MAD relaxed 51 starts, of which 51 kept this phase, and r²SCAN+rVV10 refined 2.", "r²SCAN+rVV10": {"a_A": 4.253, "volume_per_cation_site_A3": 19.23, "by_element": {"Zn": {"coordination": 5.9, "bond_A": 2.123, "bader_charge_e": 1.33}, "Al": {"coordination": 6.0, "bond_A": 1.95, "bader_charge_e": 2.58}, "Na": {"coordination": 6.0, "bond_A": 2.25, "bader_charge_e": 0.85}, "O": {"coordination": 5.8, "bond_A": 2.115, "bader_charge_e": -1.36}}}, "r²SCAN": {"a_A": 4.266}, "PBEsol": {"a_A": 4.265}, "LDA": {"a_A": 4.212}, "gap_eV": {"r²SCAN+rVV10": 1.62, "r²SCAN": 1.61, "PBEsol": 0.93, "LDA": 1.17, "HSE06": 2.84}, "last_filled_and_first_empty_levels'_shifts_from_the_wurtzite_phase_eV": {"HSE06": [0.03, 0.28]}}, "zinc blende": {"search": "PET-MAD relaxed 51 starts, of which 51 kept this phase, and r²SCAN+rVV10 refined 2.", "r²SCAN+rVV10": {"a_A": 4.544, "volume_per_cation_site_A3": 23.46, "by_element": {"Zn": {"coordination": 4.0, "bond_A": 1.965, "bader_charge_e": 1.28}, "Al": {"coordination": 4.0, "bond_A": 1.784, "bader_charge_e": 2.56}, "Na": {"coordination": 4.0, "bond_A": 2.175, "bader_charge_e": 0.85}, "O": {"coordination": 3.8, "bond_A": 1.955, "bader_charge_e": -1.31}}}, "r²SCAN": {"a_A": 4.558}, "PBEsol": {"a_A": 4.554}, "LDA": {"a_A": 4.497}, "gap_eV": {"r²SCAN+rVV10": 0.93, "r²SCAN": 0.96, "PBEsol": 0.46, "LDA": 0.56, "HSE06": 2.13}, "last_filled_and_first_empty_levels'_shifts_from_the_wurtzite_phase_eV": {"HSE06": [0.33, -0.13]}}}, "r²SCAN+rVV10_structure_of_the_wurtzite_phase": {"cell_A": [[9.688, 0.0, 0.0], [0.0, 11.187, 0.0], [0.0, 0.0, 10.396]], "fractional_positions": {"Zn": "0.9999 0.0014 0.9998; 0.1671 0.2509 0.9978; 0.9993 0.1664 0.2500; 0.1657 0.4152 0.2501; 0.0018 0.0000 0.4991; 0.1679 0.2517 0.5001; 0.0016 0.1674 0.7490; 0.1686 0.4175 0.7477; 0.0018 0.4988 0.9991; 0.1669 0.7490 0.9986; 0.0009 0.6664 0.2510; 0.1668 0.9178 0.2495; 0.9967 0.4989 0.5032; 0.1624 0.7493 0.5017; 0.9980 0.6651 0.7504; 0.1647 0.9160 0.7516; 0.3333 0.9994 0.9940; 0.5020 0.2498 0.0011; 0.3335 0.1665 0.2457; 0.4986 0.4170 0.2478; 0.4976 0.2511 0.4996; 0.3353 0.1647 0.7507; 0.3336 0.4994 0.0037; 0.5003 0.7471 0.9989; 0.3329 0.6681 0.2505; 0.5011 0.9175 0.2491; 0.5013 0.7490 0.5012; 0.3318 0.6671 0.7482; 0.5003 0.9154 0.7515; 0.6672 0.9998 0.9982; 0.8329 0.2487 0.9985; 0.6677 0.1649 0.2507; 0.8347 0.4158 0.2494; 0.6645 0.9999 0.5010; 0.8323 0.2484 0.5024; 0.6648 0.1650 0.7479; 0.8321 0.4163 0.7509; 0.6688 0.5001 0.0018; 0.8339 0.7507 0.0002; 0.8326 0.9179 0.2525; 0.6674 0.4999 0.5003; 0.8335 0.7521 0.5001; 0.6698 0.6673 0.7512; 0.8354 0.9177 0.7501", "Na": "0.3343 0.0034 0.5011; 0.4990 0.4189 0.7530", "Al": "0.3299 0.5028 0.4980; 0.6672 0.6669 0.2517", "O": "0.9974 0.9994 0.1892; 0.1639 0.2513 0.1876; 0.0007 0.1692 0.4399; 0.1771 0.4281 0.4426; 0.0002 0.0013 0.6895; 0.1679 0.2512 0.6896; 0.0004 0.1673 0.9392; 0.1688 0.4184 0.9373; 0.0001 0.5004 0.1899; 0.1673 0.7481 0.1893; 0.9963 0.6633 0.4392; 0.1527 0.9067 0.4333; 0.0004 0.4989 0.6912; 0.1638 0.7491 0.6908; 0.9986 0.6662 0.9418; 0.1639 0.9149 0.9435; 0.3349 0.9978 0.1868; 0.5040 0.2519 0.1928; 0.3317 0.1868 0.4285; 0.4854 0.4305 0.4440; 0.3324 0.9964 0.7121; 0.5000 0.2370 0.6834; 0.3343 0.1682 0.9435; 0.5020 0.4183 0.9641; 0.3313 0.5019 0.1947; 0.5140 0.7393 0.1948; 0.3330 0.6551 0.4429; 0.5149 0.9054 0.4324; 0.3184 0.5089 0.6665; 0.5012 0.7471 0.6892; 0.3338 0.6653 0.9388; 0.5021 0.9125 0.9444; 0.6682 0.9992 0.1877; 0.8325 0.2512 0.1890; 0.6661 0.1678 0.4395; 0.8327 0.4150 0.4379; 0.6679 0.9964 0.6908; 0.8337 0.2496 0.6914; 0.6673 0.1656 0.9390; 0.8339 0.4168 0.9426; 0.6680 0.5146 0.2001; 0.8190 0.7426 0.1959; 0.6683 0.6656 0.4231; 0.8329 0.9173 0.4400; 0.6827 0.5092 0.6824; 0.8350 0.7519 0.6883; 0.6687 0.6664 0.9420; 0.8344 0.9153 0.9411"}}, "run_times": ["one phase's search with PET-MAD, and its r²SCAN+rVV10 relaxations in our DFT code, 6 runs (96 atoms): 107 to 207 s each on 8 vCPUs (AMD EPYC 9755, AMD EPYC 9845, Intel Xeon).", "one route's r²SCAN+rVV10 relaxations and elastic bands in our DFT code, with starts and steps from PET-MAD (96 atoms): 622 s on 8 vCPUs (AMD EPYC 9755).", "r²SCAN+rVV10 single points in our DFT code, with a search for lower electronic states and Bader charges (96 atoms): 655 s on 8 vCPUs (AMD EPYC 9755).", "the phases, bands and saddle relaxed again in r²SCAN, in our DFT code, with steps from PET-MAD (96 atoms): 465 s on 8 vCPUs (AMD EPYC 9755).", "r²SCAN single points in our DFT code, with a search for lower electronic states (96 atoms): 148 s on 8 vCPUs (AMD EPYC 9755).", "the phases, bands and saddle relaxed again in PBEsol, in our DFT code, with steps from PET-MAD (96 atoms): 512 s on 8 vCPUs (AMD EPYC 9755).", "PBEsol single points in our DFT code, with a search for lower electronic states (96 atoms): 209 s on 8 vCPUs (AMD EPYC 9755).", "the phases, bands and saddle relaxed again in LDA, in our DFT code, with steps from PET-MAD (96 atoms): 424 s on 8 vCPUs (AMD EPYC 9755).", "LDA single points in our DFT code, with a search for lower electronic states (96 atoms): 221 s on 8 vCPUs (AMD EPYC 9755).", "HSE06 single points in our DFT code, with a search for lower electronic states (96 atoms): 58 s on one H100."]}